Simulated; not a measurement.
{"formula": "Gd16Ir4In4O", "space_group": "F-43m", "property": "electric field gradients and quadrupole couplings", "method": {"name": "r²SCAN", "program": "dft", "known_error": "These runs use the DFT code's usual PAW data, as the ground state did."}, "notes": ["The gradients are for atoms at rest. Vzz is the tensor's principal value of largest size. A coupling is the size of eQVzz/h, for the isotope's tabulated quadrupole moment Q (Stone, IAEA, INDC(NDS)-0833, 2021). A site's number counts its element's sites in the structure's order.", "Spin–orbit coupling is left out, which can move the gradients at and beside Gd, Ir and In. In our tests it moved some heavy elements' by next to nothing, and Bi's in Bi₂Se₃ by over half.", "The gradient at Gd1, Gd2 and Gd3 is less sure than the known error says: in our tests on three metals, Gd's was 0.4 to 1.6 times the measured one.", "The remaining notes are on the crystal's structure and ground state.", "r²SCAN can choose the wrong magnetic order in a metal."], "caution": "The crystal's structure or ground state is in some doubt; see the notes after the results.", "values": {"sites": {"Gd1": {"Vzz_1e21_V_per_m2": -2.31, "asymmetry": 0.11, "isotope": "155Gd", "quadrupole_coupling_size_MHz": 71.1, "highest_NQR_line_MHz": 35.6}, "Gd2": {"Vzz_1e21_V_per_m2": -2.85, "asymmetry": 0.4, "isotope": "155Gd", "quadrupole_coupling_size_MHz": 87.6, "highest_NQR_line_MHz": 44.9}, "Gd3": {"Vzz_1e21_V_per_m2": -12.2, "asymmetry": 0.22, "isotope": "155Gd", "quadrupole_coupling_size_MHz": 373, "highest_NQR_line_MHz": 188}, "Ir": {"Vzz_1e21_V_per_m2": 27.4, "asymmetry": 0.02, "Vzz_axis": "along ⟨111⟩", "isotope": "191Ir", "quadrupole_coupling_size_MHz": 540, "highest_NQR_line_MHz": 270}, "In": {"Vzz_1e21_V_per_m2": 9.18, "asymmetry": 0.02, "isotope": "115In", "quadrupole_coupling_size_MHz": 171, "highest_NQR_line_MHz": 28.6}, "O": {"Vzz_1e21_V_per_m2": -0.1, "asymmetry": 0.7, "isotope": "17O", "quadrupole_coupling_size_MHz": 0.062, "highest_NQR_line_MHz": 0.017}}}, "structure": {"cell": {"a": 13.729}, "sites": [["Gd", "16e", 0.4018, 0.4018, 0.4018], ["Gd", "24f", 0.1835, 0, 0], ["Gd", "24g", 0.5581, 0.25, 0.25], ["Ir", "16e", 0.609, 0.609, 0.609], ["In", "16e", 0.1684, 0.1684, 0.1684], ["O", "4a", 0, 0, 0]], "relaxed_in": "r²SCAN", "starting_structure": "a calculated one from the Open Quantum Materials Database"}, "ground_state": {"method": "r²SCAN", "program": "dft", "energy_above_hull_meV_per_atom": 2, "magnetic_order": "ferrimagnetic", "kind_of_order_is_decided_in_this_method": false}, "notes_on_the_results": {"notes": ["Among the atoms of Ir, Vzz lies along 4 different directions.", "By Löwdin's projections in the DFT code, Ir's d orbitals hold 8.10 electrons, and dxy + dx²−y² − (dxz + dyz)/2 − dz² is −0.04, with z along the axis of Vzz. These counts move charge from anions to cations, so they compare only between sites with like neighbours, and to about 0.03 electron. A positive imbalance makes Vzz more positive, but uneven p orbitals, which aren't counted, often outweigh it.", "The gradient at Ir is less sure than the known error says.", "At Gd1, Gd2, Gd3, In and O, a coarser mesh of k-points may change the gradient by up to a quarter, or by 0.04 × 10²¹ V/m² where it is small.", "The gradients are those of the magnetic state, whose order, uneven filling of the orbitals or slight distortion can give a site a gradient or an asymmetry that the structure's symmetry forbids. Where it makes a site's atoms differ, the largest is given. Vzz runs from +23.8 to +27.4 at Ir, from −2.31 to −1.85 at Gd1, from −2.85 to +2.71 at Gd2, from −12.2 to −10.8 at Gd3 and from +7.18 to +9.18 at In. An NQR line leaves out the hyperfine field of that order, which would split it.", "The remaining notes are on the crystal's structure and ground state.", "The magnetic order is undecided, since the lowest states are too close to rank with confidence.", "In its magnetic order, a distortion strains the crystal by up to 0.4% and shifts atoms by up to 0.05 Å, which is averaged out in the structure that is given."]}, "run_times": {"this_property": ["r²SCAN single point with electric field gradients (25 atoms, 162 k-points, spin-polarised): 12 min on 16 vCPUs (Intel Xeon).", "r²SCAN single point with electric field gradients on a coarser k-mesh as a check (25 atoms, 96 k-points, spin-polarised): 11 min on 16 vCPUs (Intel Xeon).", "r²SCAN single point (25 atoms, 6×6×6 k-mesh, spin-polarised): 15 min on 16 vCPUs (AMD EPYC).", "Together these used 10 vCPU-hours."]}}